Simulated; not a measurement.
{"material": "amorphous Si₉₃Al₇ oxynitride with 62% N", "family": "silicate glasses and oxynitrides", "design": {"base": "Si", "second": "Al", "second_percent": 7, "third": null, "third_percent": 0, "fourth": null, "fourth_percent": 0, "nitrogen": 62}, "nominal_atomic_percent": {"Al": 2.8, "N": 37.2, "O": 22.8, "Si": 37.2}, "method": "One cell of this glass, which learned potentials quenched from the melt and DFT then relaxed. One cell's values scatter about the glass's. Springs kept the hot anions from pairing. So fast a quench leaves more disorder than a real glass has, and the composition may really crystallise or unmix. VASP then calculated the cells in r²SCAN+rVV10 at one k-point, without spin. A cell counts as relaxed if no force is over 0.15 eV/Å. A learned potential proposes how the ions follow a strain or a field, and directions in which it slides are pinned. That can leave one cell's modulus a fifth too high. The moduli are Voigt's averages, an upper bound. Neighbours are counted within 1.32 times the cation's usual distance to its three nearest anions, and their means are over the cations. The mean bond length averages each kind of bond's median. The formation energy is from the elements' crystals and molecules, whose runs had their own cutoff and k-meshes, with no correction. The electrons' responses are plain r²SCAN's. The spectrum is of independent electrons on a finer mesh, with the empty bands raised by HSE06's shift. Tauc's line is fitted where α is 30,000 to 200,000 per cm, and no gap is given where it ends well below the cells' lowest transitions. The index is at 633 nm, from ε∞ in a finite field, with that spectrum's dispersion.", "check_against_measurements": {"summary": "Against measurements on dense films and bulk glasses of oxides and oxynitrides, this method's mean error, and its root-mean-square error in a change, were: density 1% low and 5% (45 cases); Young's modulus 18% low and 21% (29 cases); index 1% high and 3% (34 cases); dielectric constant κ 3% low and 37% (76 cases); Tauc gap 13% low and 23% (31 cases, and 1 with no value). Over amorphous materials of all sorts, they were 1% high and 2% for 50 bond lengths, and 1% high and 13% for 53 coordination numbers. No formation energy or thermal conductivity was compared.", "properties": {"density": {"bar": "met", "least_change_taken_as_resolved": "12%"}, "Young's modulus": {"bar": "missed, with an error in a change of 21% (23% among films), against a bar of 11% and 64% for predicting no change", "least_change_taken_as_resolved": "26%"}, "refractive index": {"bar": "missed, with an error in a change of 4.1% among films, against a bar of 3.5% and 19% for predicting no change", "least_change_taken_as_resolved": "7%"}, "dielectric constant κ": {"bar": "missed, with an error in a change of 37% (45% among films), against a bar of 15% and 90% for predicting no change", "least_change_taken_as_resolved": "45%"}, "Tauc gap": {"bar": "missed, with an error in a change of 23%, against a bar of 9% and 39% for predicting no change", "least_change_taken_as_resolved": "26%"}, "mean bond length": {"bar": "missed, with an error in a change of 2.7% among films, against a bar of 2% and 22% for predicting no change", "least_change_taken_as_resolved": "4%"}, "mean coordination number": {"bar": "missed, with an error in a change of 13% (15% among films), against a bar of 10% and 69% for predicting no change", "least_change_taken_as_resolved": "17%"}}}, "atoms_in_the_cell": {"Al": 3, "N": 37, "O": 23, "Si": 37}, "density_g_per_cm3": 2.832, "youngs_modulus_gpa": 176.741, "mean_coordination": 4.075, "mean_bond_length_angstrom": 1.722, "formation_energy_ev_per_atom": -1.692, "bulk_modulus_gpa": 110.272, "shear_modulus_gpa": 71.679, "failures": [], "structure_from_the_learned_potential": {"cubic_cell_side_angstrom": 10.587, "positions_angstrom": {"Al": [[8.26, 8.042, 1.4], [1.591, 0.685, 0.609], [3.363, 2.315, 9.695]], "N": [[0.986, 7.451, 7.445], [4.527, 6.173, 3.962], [5.539, 4.8, 1.758], [2.981, 3.76, 8.553], [0.715, 10.54, 9.701], [5.25, 10.162, 1.731], [5.986, 7.82, 2.152], [2.812, 3.812, 5.588], [2.656, 1.001, 4.802], [9.029, 9.555, 0.554], [2.195, 9.449, 5.812], [5.181, 2.539, 10.551], [7.278, 1.872, 5.083], [7.315, 1.156, 0.356], [10.583, 10.578, 4.113], [5.209, 5.134, 9.294], [2.324, 6.89, 4.778], [10.362, 1.458, 1.158], [0.755, 3.08, 6.669], [10.154, 4.319, 0.417], [5.082, 0.267, 6.159], [5.951, 2.07, 2.647], [2.693, 9.299, 8.426], [9.284, 5.642, 8.463], [8.776, 6.385, 0.681], [0.773, 2.558, 3.736], [7.429, 3.929, 10.082], [0.122, 7.841, 4.646], [0.434, 0.48, 6.985], [8.412, 4.559, 5.661], [0.942, 6.322, 2.18], [1.061, 7.947, 10.367], [3.19, 7.884, 2.059], [4.362, 9.034, 4.213], [3.348, 3.08, 2.666], [8.598, 1.053, 2.756], [4.437, 5.44, 6.864]], "O": [[5.384, 9.952, 8.801], [1.827, 2.446, 0.071], [2.15, 0.666, 2.232], [6.514, 3.677, 7.166], [9.532, 8.477, 8.822], [6.871, 9.97, 4.123], [5.279, 3.908, 4.475], [2.908, 6.525, 9.056], [0.542, 5.077, 4.856], [9.552, 5.509, 3.161], [0.696, 8.958, 2.168], [7.37, 10.334, 6.827], [4.281, 8.44, 10.338], [3.426, 0.48, 10.3], [9.109, 7.131, 6.501], [8.813, 8.479, 2.973], [2.633, 1.443, 8.027], [8.036, 3.597, 3.197], [10.295, 2.431, 9.102], [6.483, 1.588, 8.379], [8.771, 2.293, 7.143], [6.934, 6.227, 7.358], [7.169, 6.062, 3.709]], "Si": [[1.183, 0.199, 5.373], [4.905, 3.445, 2.904], [4.144, 4.919, 5.214], [6.699, 0.302, 5.435], [10.306, 2.036, 7.495], [7.699, 3.07, 6.226], [8.408, 5.746, 6.924], [5.785, 4.322, 0.118], [5.772, 1.185, 1.22], [1.42, 7.942, 5.81], [0.805, 6.394, 3.949], [3.684, 5.268, 8.453], [1.577, 0.068, 8.227], [6.83, 2.299, 9.784], [7.46, 2.11, 3.4], [3.534, 7.537, 3.791], [5.883, 5.079, 7.679], [5.81, 6.143, 2.838], [1.553, 7.754, 1.448], [2.438, 1.872, 3.289], [8.783, 0.59, 1.082], [10.06, 5.607, 1.591], [10.324, 9.183, 10.071], [5.732, 9.326, 3.207], [8.285, 4.956, 3.998], [1.945, 7.787, 8.85], [3.676, 10.247, 5.277], [1.146, 3.618, 5.07], [6.025, 0.221, 7.636], [10.253, 8.983, 3.492], [3.936, 9.747, 9.45], [9.939, 7.222, 7.9], [2.408, 3.054, 7.139], [0.202, 2.783, 0.036], [10.303, 1.368, 3.049], [8.827, 5.077, 10.058], [4.576, 8.558, 1.303]]}}, "structure_relaxed_by_dft": {"cubic_cell_side_angstrom": 10.557, "positions_angstrom": {"Al": [[8.221, 8.018, 1.388], [1.609, 0.679, 0.595], [3.364, 2.303, 9.662]], "N": [[0.99, 7.417, 7.427], [4.522, 6.167, 3.946], [5.529, 4.786, 1.754], [2.98, 3.74, 8.529], [0.723, 10.502, 9.674], [5.244, 10.134, 1.715], [5.973, 7.799, 2.139], [2.8, 3.805, 5.583], [2.648, 0.996, 4.79], [8.988, 9.527, 0.546], [2.191, 9.411, 5.8], [5.169, 2.541, 10.516], [7.265, 1.872, 5.066], [7.288, 1.15, 0.346], [10.55, 10.549, 4.102], [5.196, 5.14, 9.263], [2.323, 6.837, 4.772], [10.342, 1.448, 1.153], [0.748, 3.054, 6.664], [10.132, 4.307, 0.412], [5.079, 0.26, 6.141], [5.919, 2.066, 2.642], [2.692, 9.253, 8.394], [9.249, 5.625, 8.434], [8.745, 6.362, 0.685], [0.764, 2.558, 3.725], [7.405, 3.92, 10.046], [0.129, 7.814, 4.632], [0.42, 0.466, 6.971], [8.385, 4.546, 5.642], [0.957, 6.294, 2.17], [1.047, 7.922, 10.342], [3.179, 7.874, 2.052], [4.356, 9.006, 4.207], [3.322, 3.103, 2.664], [8.573, 1.061, 2.738], [4.403, 5.456, 6.847]], "O": [[5.39, 9.898, 8.772], [1.833, 2.439, 0.064], [2.158, 0.674, 2.22], [6.487, 3.69, 7.148], [9.508, 8.45, 8.793], [6.861, 9.951, 4.101], [5.263, 3.911, 4.469], [2.876, 6.482, 9.065], [0.526, 5.061, 4.879], [9.551, 5.512, 3.164], [0.676, 8.928, 2.163], [7.373, 10.292, 6.808], [4.278, 8.391, 10.301], [3.428, 0.467, 10.268], [9.094, 7.119, 6.47], [8.769, 8.448, 2.966], [2.637, 1.422, 7.997], [8.022, 3.595, 3.171], [10.25, 2.411, 9.089], [6.461, 1.586, 8.341], [8.73, 2.297, 7.144], [6.907, 6.244, 7.308], [7.164, 6.058, 3.692]], "Si": [[1.172, 0.193, 5.364], [4.887, 3.445, 2.903], [4.111, 4.93, 5.195], [6.699, 0.302, 5.419], [10.264, 2.014, 7.487], [7.667, 3.067, 6.212], [8.381, 5.738, 6.895], [5.768, 4.32, 0.11], [5.745, 1.188, 1.211], [1.421, 7.9, 5.797], [0.782, 6.354, 3.936], [3.667, 5.253, 8.432], [1.577, 0.05, 8.196], [6.813, 2.294, 9.746], [7.435, 2.109, 3.382], [3.517, 7.519, 3.781], [5.856, 5.1, 7.646], [5.801, 6.128, 2.828], [1.548, 7.734, 1.446], [2.429, 1.879, 3.285], [8.753, 0.588, 1.072], [10.042, 5.594, 1.578], [10.29, 9.16, 10.046], [5.719, 9.299, 3.197], [8.272, 4.946, 3.986], [1.937, 7.755, 8.837], [3.666, 10.215, 5.268], [1.136, 3.601, 5.073], [6.017, 0.209, 7.611], [10.206, 8.955, 3.494], [3.937, 9.7, 9.412], [9.916, 7.193, 7.877], [2.404, 3.034, 7.124], [0.207, 2.769, 0.042], [10.277, 1.363, 3.035], [8.798, 5.058, 10.029], [4.566, 8.536, 1.294]]}}, "run_times": ["melt and quench on the learned potential PET-MAD-S 1.6, 2 runs (100 atoms): 2,916 to 2,940 s each on 4 vCPUs (Intel Xeon).", "r²SCAN+rVV10 relaxation in VASP, 6 runs (100 atoms): 164 to 384 s each on 16 vCPUs (AMD EPYC, Intel Xeon).", "r²SCAN response to a field in VASP, 4 runs (100 atoms): 419 to 897 s each on 16 vCPUs (AMD EPYC, Intel Xeon).", "r²SCAN+rVV10 force constants in VASP, 4 runs (100 atoms): 369 to 629 s each on 16 vCPUs (AMD EPYC, Intel Xeon).", "r²SCAN+rVV10 elastic constants in VASP, 6 runs (100 atoms): 476 to 677 s each on 16 vCPUs (AMD EPYC, Intel Xeon).", "HSE06 levels in VASP, 4 runs (100 atoms): 83 to 130 s each on 16 vCPUs (AMD EPYC, Intel Xeon).", "r²SCAN optical spectrum in VASP, 4 runs (100 atoms): 306 to 553 s each on 16 vCPUs (AMD EPYC, Intel Xeon).", "melt and quench on the learned potential PET-MAD-S 1.6 (with VASP's single points, to correct its pressure), 4 runs (100 atoms): 5,950 to 6,187 s each on 4 vCPUs (AMD EPYC)."]}